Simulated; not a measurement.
{"formula": "Pd4In3Al", "space_group": "P4/mmm", "property": "optical response and colour of a metal", "method": {"name": "r²SCAN", "program": "dft", "known_error": "In our tests on 21 metals, its reflectance near 633 nm missed the measured one by 4 percentage points in the median, but by 19 to 28 in copper, TiN and AuAl₂, and in an earlier test by 38 in VN."}, "notes": ["The spectrum is that of independent particles, without local fields or spin–orbit coupling. The free electrons' damping isn't calculated, but taken as 0.1 eV. The transitions between bands are smeared by 0.1 eV, and their lifetimes, which would smooth peaks and dips, are left out.", "A reflectance is a flat surface's at normal incidence, and the colour is that of its mirror reflection in daylight. They and ε are means over polarisations. The film is free-standing and has that mean ε, and the sunlight is AM1.5G. The sphere is far smaller than the wavelength, and a value for a range is a mean over photon energy.", "The lowest plasmon is taken as the first energy at which ε₁ rises through zero with an ε₂ under 2, or under 5 if that zero is sharp. The strongest peak of energy loss can lie far higher. Over 8 eV ε₁ often grazes zero, so the plasmon can be many eV wide, and another zero could have counted. Its energy hasn't been tested against measurement."], "structure": {"cell": {"a": 3.144, "c": 13.467}, "sites": [["Pd", "2g", 0, 0, 0.1286], ["Pd", "2g", 0, 0, 0.3935], ["In", "1c", 0.5, 0.5, 0], ["In", "2h", 0.5, 0.5, 0.2591], ["Al", "1d", 0.5, 0.5, 0.5]], "relaxed_in": "r²SCAN", "starting_structure": "a calculated one from the Alexandria database"}, "values": {"unscreened_plasma_energy_of_free_electrons_eV": 7.33, "least_unscreened_plasma_energy_over_polarisations_eV": 6.79, "polarisation_of_plasmon_and_onset": "across c", "lowest_plasmon_eV": 12.17, "interband_onset_eV": null, "reflectance_percent": {"450 nm": 41, "550 nm": 44, "633 nm": 53, "650 nm": 59}, "permittivity_at_633_nm": {"ε1": -4.1, "ε2": 6.2}, "interband_ε2": {"0.5 eV": 20, "0.75 eV": 8.4, "1 eV": 11, "1.25 eV": 4.3, "1.5 eV": 3.4, "2 eV": 6.0, "3 eV": 9.0, "5 eV": 7.0}, "plasmonic_quality_−ε1/ε2_at_633_nm": 0.66, "colour_CIELAB": {"L*": 73, "a*": 4, "b*": 4, "C*": 6}, "sunlight_absorbed_by_an_opaque_piece_percent": 30, "daylight_through_a_10_nm_film_percent": 46, "width_of_hyperbolic_range_eV": 0.0, "absorption_of_a_small_sphere_in_water_um2_per_um3": {"400 to 700 nm": 29, "700 to 1350 nm": 3.7}, "mean_interband_ε2_from_800_to_2500_nm": 8.2}, "ground_state": {"method": "r²SCAN", "program": "dft", "energy_above_hull_meV_per_atom": 23, "magnetic_order": "none"}, "notes_on_the_results": {"notes": ["The free electrons' plasma energy is 7.33 eV (7.6 across c and 6.8 along c). The plasmon is given for light polarised across c, where the crystal conducts best. That polarisation's ε₁ first rises through zero at 2.49 eV, but with an ε₂ of 8.2 that is too damped to count as a plasmon. The lowest zero that is sharp, or has little loss, is the plasmon at 12.17 eV.", "Up to 8 eV, the mean ε₂ of the transitions between bands has a local peak of 9.0 at 3.0 eV. For light polarised across c, the ε₂ of the transitions between bands is already over 1 at 0.3 eV, the lowest energy that is looked at, so no onset is given. A clear window, in which it stays under 1 just above the plasmon, is looked for only where the plasmon lies under 5 eV.", "At 633 nm, depending on the polarisation, it reflects 52% across c and 56% along c, a contrast of 4 points.", "Between 0.5 and 5 eV, a small sphere of it in water absorbs with its most prominent peak at 1.94 eV, where its cross-section for each volume is 35 μm² per μm³ and ε is −4.0 + 5.1i for the polarisation that absorbs most. By 5 eV that cross-section has risen further, to 57. The sphere's plasmon needs ε₁ near −3.5 and a small ε₂.", "From 2.50 eV to 4.08 eV, ε₁ is negative for one polarisation and positive for another, and that is the widest of several such stretches. But to count as hyperbolic it has to be larger in size than ε₂ in both, and no such range is 0.05 eV wide. Within that stretch it comes nearest at 2.91 eV, where ε is 1.1 + 8.8i across c and −2.5 + 10i along c."]}, "run_times": {"this_property": ["r²SCAN single point with independent-particle optics (8 atoms, 484 k-points, 242-point k-mesh for the optics, 120 bands, k·p interpolation between the k-points): 84 s on 4 vCPUs (AMD EPYC)."]}}